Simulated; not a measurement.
{"formula": "Na5Cr3F14", "space_group": "P2_1/c", "property": "band gap", "method": {"name": "HSE06, without phonons or spin–orbit coupling", "program": "dft", "known_error": "In our tests on 44 magnetic insulators of 3d metals, HSE06 missed the measured gap, mostly an edge of absorption, by 0.7 eV on average, and was usually too wide."}, "notes": ["Excitations within a partly filled d shell can absorb light far below this gap.", "Coordinates of k are in the reciprocal axes of the conventional cell.", "The remaining notes are on the crystal's structure and ground state.", "r²SCAN+U can choose the wrong magnetic order, or give one to a crystal that really has none."], "caution": "The crystal's structure or ground state is in some doubt; see the notes after the results.", "values": {"band_gap_eV": 5.11, "gap_type": "direct", "valence_top_at": "zone-boundary point k = (0, 0, 0.5)", "conduction_bottom_at": "zone-boundary point k = (0, 0, 0.5)", "least_direct_gap_eV": 5.11, "sizes_of_the_largest_moments_within_atomic_spheres_μB": {"Cr": 2.42}}, "structure": {"cell": {"a": 7.242, "b": 7.169, "c": 12.626, "beta": 124.38}, "sites": [["Na", "2a", 0, 0, 0], ["Na", "4e", 0.0101, 0.2314, 0.7361], ["Na", "4e", 0.4903, 0.6907, 0.2498], ["Cr", "2b", 0.5, 0, 0], ["Cr", "2c", 0, 0, 0.5], ["Cr", "2d", 0.5, 0, 0.5], ["F", "4e", 0.1052, 0.6601, 0.1431], ["F", "4e", 0.1491, 0.2097, 0.6086], ["F", "4e", 0.1819, 0.5038, 0.3842], ["F", "4e", 0.255, 0.5847, 0.0035], ["F", "4e", 0.3028, 0.0522, 0.3234], ["F", "4e", 0.4554, 0.5674, 0.63], ["F", "4e", 0.4811, 0.2478, 0.5495]], "relaxed_in": "r²SCAN+U (U = 1 eV on Cr)", "starting_structure": "a measured one from the Crystallography Open Database"}, "ground_state": {"method": "r²SCAN+U", "program": "dft", "energy_above_hull_meV_per_atom": 6, "band_gap_eV": 3.32, "magnetic_order": "antiferromagnetic", "kind_of_order_is_decided_in_this_method": false}, "notes_on_the_results": {"notes": ["The conduction bands are as low at Γ, to within 0.01 eV.", "The remaining notes are on the crystal's structure and ground state.", "The magnetic order is undecided, since the lowest states are too close to rank with confidence.", "The gap depends on the order: in r²SCAN+U and on the same k-points, another state, with a net moment of 3.0 μB per formula unit, has a gap that is 0.06 eV narrower."]}, "run_times": {"this_property": ["HSE06 single point with band energies (44 atoms, 12 k-points, bands at 6 k-points, spin-polarised): 52 s on 32 vCPUs (AMD EPYC)."]}}